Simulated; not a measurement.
{"formula": "InVO4", "space_group": "Cmcm", "property": "the elastic constants, and the bulk, shear and Young's moduli", "method": {"name": "small strains, starting from the crystal as relaxed in r²SCAN", "program": "our DFT code", "run_in": "r²SCAN", "as_run": ["Our DFT code strained the relaxed crystal, in r²SCAN."], "by_quantity": ["bulk modulus: r²SCAN, Hill's mean"], "in_general": "The cell is strained slightly along each independent direction, its atoms are relaxed, and the elastic constants are read from the stresses, in the ground state's own method and magnetic order. The moduli are Hill's means for a dense polycrystal at 0 K. They say how a perfect crystal gives at first, and nothing of when it yields or breaks. Our DFT code, VASP or ABINIT gives the forces and stresses, and our own scripts fit the constants to them. Outside our DFT code they also relax the atoms, and they correct VASP's stress for its cutoff."}, "notes": ["Our DFT code strained the relaxed crystal, in r²SCAN."], "values": {"bulk_modulus_in_GPa": 87, "shear_modulus_in_GPa": 45, "Young's_modulus_in_GPa": 116}, "structure": {"cell": {"a": 5.745, "b": 8.523, "c": 6.645}, "sites": [["In", "4a", 0, 0, 0], ["V", "4c", 0, 0.3599, 0.25], ["O", "8f", 0, 0.248, 0.0458], ["O", "8g", 0.2431, 0.9752, 0.25]], "relaxed_in": "r²SCAN", "starting_structure": "a measured one from the Crystallography Open Database"}, "notes_on_the_results": {"notes": ["Elastic constants in GPa (atoms relaxed under strains of about 1%, x along a and y in the plane of a and b): C₁₁ = 216, C₁₂ = 69.0, C₁₃ = 77.4, C₂₂ = 104, C₂₃ = 41.8, C₃₃ = 151, C₄₄ = 49.0, C₅₅ = 52.3, C₆₆ = 36.6.", "A polycrystal, by Hill's mean: bulk modulus 87.5 GPa, shear modulus 45.2 GPa, Young's modulus 116 GPa, Poisson's ratio 0.28."]}, "run_times": {"this_calculation": ["Our DFT code, r²SCAN relaxation in a fixed cell for the elastic constants, 7 runs (12 atoms, 128 k-points): from 4 s (1 step) to 27 s (6 steps) on 16 vCPUs, summing to 2.3 min."]}}